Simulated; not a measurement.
{"formula": "Sr4MnSn3O12", "space_group": "Im-3m", "property": "refractive index and optical absorption", "method": {"name": "r²SCAN+U by independent particles, moved to HSE06's gap, without excitons, local fields, phonons or spin–orbit coupling", "program": "dft", "known_error": "We have no test on magnets, and in our tests on 54 other crystals with direct gaps over 1.2 eV, it missed the refractive index measured below the gap by 3% on average."}, "notes": ["In a magnet one shift for all transitions is crude, and those within an ion's own shell, which colour many such crystals, are missing. Its magnetic order, with its orbitals, has less symmetry than the given structure, and so adds to any difference between polarisations. Domains, or warmth, would average that part out.", "The onsets share the error of HSE06's gap. In our tests on 44 magnetic insulators of 3d metals, HSE06 missed the measured gap, mostly an edge of absorption, by 0.7 eV on average, and was usually too wide.", "The remaining notes are on the crystal's structure and ground state.", "In our tests on oxides, the gap in r²SCAN with a U missed measured ones by 0.5 eV on average, and was about as often too wide as too narrow.", "r²SCAN+U can choose the wrong magnetic order, or give one to a crystal that really has none."], "caution": "Some of these results are doubtful; see the notes after them.", "structure": {"cell": {"a": 7.995}, "sites": [["Sr", "8c", 0.25, 0.25, 0.25], ["Mn", "2a", 0, 0, 0], ["Sn", "6b", 0, 0.5, 0.5], ["O", "12d", 0.25, 0, 0.5], ["O", "12e", 0.2412, 0, 0]], "relaxed_in": "r²SCAN+U (U = 1.7 eV on Mn)", "starting_structure": "a calculated one from the Alexandria database"}, "values": {"refractive_index_at_long_wavelengths": 2.03, "electronic_permittivity": 4.13, "refractive_index_at_589_nm": 2.1, "abbe_number": 19, "onset_of_direct_absorption_at_1_per_μm_eV": 3.56, "onset_above_band_gap_eV": 0.33, "onset_of_direct_absorption_at_10_per_μm_eV": 3.94, "direct_absorption_at_589_nm_per_μm": 0, "efficiency_of_an_ideal_solar_cell_0.5_μm_thick_by_direct_absorption_percent": 1.3}, "ground_state": {"method": "r²SCAN+U", "program": "dft", "energy_above_hull_meV_per_atom": 48, "magnetic_order": "antiferromagnetic", "kind_of_order_is_decided_in_this_method": false}, "notes_on_the_results": {"notes": ["Every transition is moved up by 1.11 eV, which makes the least direct gap 3.29 eV, as in HSE06. The band gap in HSE06 is 3.24 eV, and without phonons nothing is absorbed between the two.", "The transition across r²SCAN+U's least direct gap is forbidden or nearly so: its Kane energy 2|p|²/m is under 0.01 eV. The first transition at that point whose mean Kane energy is 1 eV or more lies 2.10 eV higher.", "The polarisations' onsets lie close together: their spread, from where one reaches 1 per μm to where all do, is 0.01 eV.", "Up to 10 eV, the mean ε₂, smoothed, has peaks of 3.4 at 4.3 eV and 4.6 at 5.8 eV.", "The order of its spins splits polarisations that the given structure makes alike, so the spread of the onsets is unsure, and the birefringence may owe something to that order.", "The remaining notes are on the crystal's structure and ground state.", "The magnetic order is undecided, since the lowest states are too close to rank with confidence.", "The gap depends on the order: in r²SCAN+U and on the same k-points, another state, with a net moment of 3.0 μB per formula unit, has a gap that is 0.13 eV narrower."]}, "run_times": {"this_property": ["HSE06 single point with band energies (40 atoms, 18 k-points, bands at 5 k-points, spin-polarised): 66 s on 32 vCPUs (AMD EPYC).", "r²SCAN+U single point with independent-particle optics, 2 runs (40 atoms, 108 k-points, spin-polarised): 56 s (1 k-point for the optics, 106 empty bands) and 45 min (163 empty bands) on 16 vCPUs (AMD EPYC).", "Together these used 13 vCPU-hours."]}}